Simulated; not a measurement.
{"formula": "Ti8WBi2", "space_group": "C2/m", "property": "magnetic ordering temperature, exchange couplings and magnons", "method": {"name": "r²SCAN linear response, with a classical Monte Carlo", "program": "The DFT code and UppASD 6.0.2"}, "notes": ["The spins are turned slightly, with all the electrons free to relax, and the energy is mapped on E = −Σ J e·e over pairs of unit vectors, so a positive J favours parallel spins.", "The response is on a k-mesh of 576 points, with 122 empty bands and a smearing of 0.1 eV.", "The model leaves out anisotropy, which can hold a collinear order against a small gain.", "The Curie–Weiss temperature is much rougher than an ordering temperature, and can have the wrong sign where couplings compete.", "A coupling's neighbours are the number of such pairs that an atom of its first site has, on average.", "An element's sites are numbered as they come in the structure.", "The values leave out spin–orbit coupling.", "The remaining notes are on the crystal's structure and ground state.", "r²SCAN can give a metal moments that are too large, or that the real one lacks, and can choose the wrong order."], "caution": "Some of these results are doubtful; see the notes after them.", "structure": {"cell": {"a": 14.632, "b": 4.707, "c": 6.384, "beta": 110.39}, "sites": [["Ti", "4i", 0.1033, 0, 0.412], ["Ti", "4i", 0.1479, 0, 0.8981], ["Ti", "4i", 0.338, 0, 0.8299], ["Ti", "4i", 0.4942, 0, 0.2465], ["W", "2a", 0, 0, 0], ["Bi", "4i", 0.3088, 0, 0.3279]], "relaxed_in": "r²SCAN", "starting_structure": "a calculated one from the Alexandria database"}, "values": {"neel_temperature_K": null, "mean_field_temperature_K": null, "curie_weiss_temperature_K": -118, "model_keeps_the_order": false, "magnon_bandwidth_meV": null, "mean_spins_with_what_they_induce_μB": {"Ti1": 0.89, "Ti2": 0.49, "Ti3": 1.15}, "chief_couplings": [{"pair": "Ti2–Ti3", "distance_Å": 2.89, "neighbours": 2, "spins": "parallel", "J_meV": 7.5}, {"pair": "Ti2–Ti3", "distance_Å": 2.96, "neighbours": 1, "spins": "opposed", "J_meV": -4.9}, {"pair": "Ti1–Ti2", "distance_Å": 2.94, "neighbours": 1, "spins": "opposed", "J_meV": 2.5}, {"pair": "Ti1–Ti2", "distance_Å": 3.52, "neighbours": 1, "spins": "parallel", "J_meV": -3.0}, {"pair": "Ti1–Ti3", "distance_Å": 3.1, "neighbours": 2, "spins": "opposed", "J_meV": -6.3}, {"pair": "Ti1–Ti3", "distance_Å": 3.54, "neighbours": 1, "spins": "parallel", "J_meV": -7.2}, {"pair": "Ti1–Ti1", "distance_Å": 3.57, "neighbours": 1, "spins": "opposed", "J_meV": -52.0}, {"pair": "Ti1–Ti1", "distance_Å": 4.71, "neighbours": 2, "spins": "parallel", "J_meV": 12.6}, {"pair": "Ti2–Ti2", "distance_Å": 3.67, "neighbours": 2, "spins": "opposed", "J_meV": -7.3}, {"pair": "Ti2–Ti2", "distance_Å": 4.94, "neighbours": 1, "spins": "opposed", "J_meV": -9.2}, {"pair": "Ti3–Ti3", "distance_Å": 4.56, "neighbours": 2, "spins": "opposed", "J_meV": -10.9}]}, "ground_state": {"method": "r²SCAN", "program": "dft", "energy_above_hull_meV_per_atom": 98, "magnetic_order": "antiferromagnetic"}, "notes_on_the_results": {"notes": ["With all its spins parallel, the crystal lies 16 meV per spin above this order in r²SCAN, which is far less than in the model. So its spins don't follow the model, and none of these values can be relied on.", "In this calculation it is a metal. The moment on Ti4 (0.24 μB) counts as induced, and not as a spin.", "All of one atom's couplings add up to: Ti1 +85.5, Ti2 +63.1, Ti3 +90.4 meV. In such a sum each counts as positive where it favours this order. The model fades them out between 7 and 14 Å, and each sum is of the faded ones, though the chief couplings are given whole. Couplings that aren't listed change these sums markedly. In the model, parallel spins lie 54 meV per spin above this order, with the structure held.", "Cooled in UppASD, the model ends in a spiral or canted state, 1.2 meV per spin below this order. That gain is 2.9% of the cooled state's energy. In that state the Ti1–Ti3 pairs at 3.10 Å that are opposed in this order have a mean cosine of −0.64, and the Ti1–Ti1 pairs at 5.07 Å that are opposed in this order have a mean cosine of +0.33.", "In a classical Monte Carlo (UppASD) the cooled state orders at 212 K, against 389 K in mean field. Since that state isn't the collinear order that was calculated, neither of its temperatures is given as a value. Couplings from small turns may not hold so far from the calculated order, so they suggest only that turning some spins would lower it. Moments this small change their size as they turn, which the model leaves out, so the temperatures may be wrong by a factor of two or more.", "The remaining notes are on the crystal's structure and ground state.", "Started from a learned potential's guess instead, DFT relaxes the crystal into another form, with space group Immm and 19.02 Å³ per atom, which is 4 meV per atom lower."]}, "run_times": {"this_property": ["r²SCAN single point (11 atoms, 72 k-points, spin-polarised, light settings): 44 s on 4 vCPUs (Intel Xeon).", "r²SCAN single point with exchange couplings (11 atoms, 576 k-points, spin-polarised): 1.9 h on 16 vCPUs (Intel Xeon).", "UppASD, classical Heisenberg Monte Carlo temperature scan with the model's ground state (6 spins and 988 couplings per cell, supercells of some thousands of spins): 29 s on 16 vCPUs (Intel Xeon).", "Together these used 31 vCPU-hours."]}}